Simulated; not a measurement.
{"property": "hyperfine couplings of a paramagnetic defect, as ESR and ENDOR would see them", "host": "hafnon, HfSiO₄", "formula": "HfSiO4", "defect": "F on a site of O next to La on a site of Hf", "symbol": "F_O–La_Hf", "charge": 1, "spin_S": "1/2", "method": "Every coupling is calculated by DFT, and not measured, in the plane-wave PAW program VASP 6.6.1 (a patched build), with the tensors as in Szász, Hornos, Marsman and Gali (Phys. Rev. B 88, 075202). Each is under its method's name: the screened hybrid HSE06; DD-PBE0, an unscreened hybrid with a share of 1/ε∞ = 0.269 of exact exchange (with ε∞ from r²SCAN in our DFT code); the meta-GGA r²SCAN; or the GGA PBEsol. With less exact exchange a trapped carrier tends to spread further. The cell has 180 sites, on r²SCAN's lattice from our DFT code, with the Γ point alone, a cutoff of 400 eV and the PAW files F, Hf_sv, La_GW, O and Si_GW. The starting structure and the spin came from an earlier search over sites, shapes and spins, in r²SCAN and HSE06 in our DFT code. HSE06 relaxed it at that spin, aiming at forces under 0.05 eV/Å. Each method was then made self-consistent at that one structure and spin, from HSE06's orbitals. The contact term includes VASP's perturbative term for the core's polarisation at F and O, which VASP finds with a GGA's potential in every method. It leaves out the frozen core's polarisation at Hf, La and Si. No quadrupole coupling is given for La and Hf, as the field gradient there depends too much on the PAW file or on spin–orbit coupling. The calculation is scalar-relativistic, with no spin–orbit coupling, and so has no g shift and no orbital term. It has no vibrations either. Nuclear spins, moments and abundances are from EasySpin's table, after Stone (IAEA INDC(NDS)-0658 and 0650).", "lab_check": "For nuclei other than transition-metal guests' own, the method passed its check against 73 measured couplings of 45 centres: HSE06's median error in a coupling's size was 7%, with 65 within 30%. DD-PBE0's was 7%, r²SCAN's 10% and PBEsol's 19%. HSE06's median error in 16 measured quadrupole couplings' sizes was 8%, and 58 of 71 centres had the point group of their source's model. Signs weren't checked, and many of the measured values were read from abstracts or from others' tables. Another 8 measured centres have no finished calculation.", "known_error": "In tests in HSE06 on a few centres, the largest coupling of the atom with the most spin changed by up to 7% in a cell twice as large (5 centres, in SiC, AlN, Si₃N₄ and HfO₂), by up to 3% with a higher cutoff and finer grids (9 centres), and by under 1% when relaxed further (10). In the first two of those tests, weaker couplings changed by up to 11% and 6%. All of those were at the Γ point. For five more centres in smaller cells of InGaZnO₄, In₂O₃ and ZnO, three of them at a mean-value point, the higher cutoff and finer grids changed none by over 4%. In narrower gaps the spin reaches further, and the errors are larger: for Se⁺ in Si, in PBEsol, 512 sites on a mesh changed the nearest Si's coupling by about 20%, and a weaker one by over a factor of two. Each PAW file was tested on a few small radicals or free ions, against all-electron X2C in PySCF in the same functional, with the coupling's operator by our own code. Each isotope below has VASP's error in a for the worst test with s-like spin, and for the worst with pure p or d spin, whose a comes from polarisation alone, where there was such a test. Those errors are percentages of the all-electron HSE06 value, and a positive one lies on the side away from zero. With p or d spin, much of r²SCAN's and PBEsol's difference from HSE06 in a is this error in the core's treatment, so b and the atoms' spins compare the functionals more fairly. The field gradients weren't tested in that way. Quadrupole couplings of B, Zn, Ga, Ge and In may be somewhat off. Searching 61 defects again, with three times the random moves, found a lower state at 7 of their 183 stable charges (4%).", "definitions": "Couplings are for H = S·A·I, with the state's whole spin S, and include the sign of the isotope's magnetic moment. The isotropic part a is the contact term. The axial part b is half of the dipolar principal value of largest size, so an axial tensor has a + 2b along its axis and a − b across it. At g = 2, 28.0 MHz splits a line by 1 mT. Vzz is the electric field gradient's principal value of largest size, and η is |Vxx − Vyy|/|Vzz|. In the methods other than HSE06, b and Vzz are from the principal values whose axes lie nearest to HSE06's. An atom's spin is the net spin, in electrons, of all the space that is nearer to it than to any other atom, so a vacancy's is shared among its neighbours. The parts by angular momentum are those within its PAW sphere, which misses much of a diffuse orbital and can take in some of a neighbour's. Places are in Å from the defect's middle. They and the axes are in the Cartesian frame of the primitive cell below. A small v is a vacancy.", "notes": ["The atom with the most spin lies 4.8 Å from the defect, so the defect's images in the next cells may have helped to set its place."], "structure_in_HSE06": {"in_words": "One La lies on an 8-fold site of Hf, with 7 O at 2.24 to 2.46 Å and 1 F at 2.39 Å. One F lies on a 3-fold site of O, with 1 Si at 1.65 Å, 1 La at 2.39 Å and 1 Hf at 2.47 Å. Those two atoms are 2.39 Å apart.", "atoms_as_element_x_y_z_spin": ["La -0.04 1.16 0.29 0.00", "F 0.04 -1.16 -0.29 0.00", "Si 0.02 -2.45 -1.31 0.00", "O 0.01 3.37 -0.09 0.00", "O 2.24 1.06 0.65 0.00", "O 0.01 -3.49 -0.11 0.00", "O -0.01 2.36 2.37 0.00", "O -2.45 1.09 0.59 0.08", "O -1.25 1.05 -1.82 0.00", "O -0.02 -0.22 2.31 0.00", "O 1.30 1.07 -1.78 0.00", "Hf 0.02 -2.30 1.90 0.00", "O 1.24 -2.29 -2.32 0.00", "O -1.21 -2.27 -2.31 0.00", "O 2.04 -2.18 1.34 0.00", "O -2.01 -2.16 1.33 0.00", "O -4.81 0.83 1.06 0.55", "O -6.52 -0.09 2.19 0.34"]}, "spin_on_all_atoms_by_element": {"HSE06": {"F": 0.0, "Hf": -0.02, "La": 0.0, "O": 1.03, "Si": -0.01}, "DD-PBE0": {"F": 0.0, "Hf": -0.02, "La": 0.0, "O": 1.03, "Si": -0.01}, "r²SCAN": {"F": 0.0, "Hf": -0.02, "La": 0.01, "O": 1.03, "Si": -0.01}, "PBEsol": {"F": 0.0, "Hf": -0.01, "La": 0.01, "O": 1.01, "Si": -0.01}}, "isotopes": {"¹³⁹La": {"I": "7/2", "γ/2π_MHz/T": 6.061, "Q_barn": 0.2, "natural_abundance_percent": 99.91, "tests_on_radicals": {"with pure d spin": "none", "with s-like spin": {"all_electron_a_in_HSE06_MHz": 2920, "VASP's_error_percent": {"HSE06": -8, "r²SCAN": -11, "PBEsol": -17}}, "VASP's_error_in_b_in_HSE06_percent": -2}}, "¹⁹F": {"I": "1/2", "γ/2π_MHz/T": 40.078, "natural_abundance_percent": 100.0, "tests_on_radicals": {"with s-like spin": {"all_electron_a_in_HSE06_MHz": 999, "VASP's_error_percent": {"HSE06": -1, "r²SCAN": 7, "PBEsol": 0}}, "with pure p spin": {"all_electron_a_in_HSE06_MHz": 153, "VASP's_error_percent": {"HSE06": 32, "r²SCAN": 205, "PBEsol": 59}}, "VASP's_error_in_b_in_HSE06_percent": 1}}, "¹⁷O": {"I": "5/2", "γ/2π_MHz/T": -5.774, "Q_barn": -0.0256, "natural_abundance_percent": 0.038, "tests_on_radicals": {"with s-like spin": {"all_electron_a_in_HSE06_MHz": -275, "VASP's_error_percent": {"HSE06": 3, "r²SCAN": 15, "PBEsol": 6}}, "with pure p spin": {"all_electron_a_in_HSE06_MHz": -58.8, "VASP's_error_percent": {"HSE06": 5, "r²SCAN": 69, "PBEsol": 19}}, "VASP's_error_in_b_in_HSE06_percent": 2}}, "²⁹Si": {"I": "1/2", "γ/2π_MHz/T": -8.465, "natural_abundance_percent": 4.6832, "tests_on_radicals": {"with s-like spin": {"all_electron_a_in_HSE06_MHz": -416, "VASP's_error_percent": {"HSE06": 1, "r²SCAN": -5, "PBEsol": 2}}, "with pure p spin": {"all_electron_a_in_HSE06_MHz": -145, "VASP's_error_percent": {"HSE06": 3, "r²SCAN": -15, "PBEsol": 8}}, "VASP's_error_in_b_in_HSE06_percent": -1}}, "¹⁷⁷Hf": {"I": "7/2", "γ/2π_MHz/T": 1.728, "Q_barn": 3.37, "natural_abundance_percent": 18.6, "tests_on_radicals": {"with pure d spin": "none", "with s-like spin": {"all_electron_a_in_HSE06_MHz": 511, "VASP's_error_percent": {"HSE06": 10, "r²SCAN": 10, "PBEsol": 12}}, "VASP's_error_in_b_in_HSE06_percent": -7}}}, "about_the_shells": "No symmetry was imposed on the runs. The approximate point group has those of the crystal's operations that keep the nearby atoms within 0.07 Å (0.2 Å in a flexible network, if its bonds match), and the main spins and their couplings within 15%, in HSE06 or on a mesh if one was run. Spins and tensors are averaged over it, since the supercell and its k-point often have less symmetry than the defect. Where they split like nuclei by more than that, the group found is too low. A shell is the nuclei of one element that lie about as far from the defect's middle and whose principal values match within about 5% of the largest, by symmetry or by chance. Its values are their mean, and its place, neighbours and axis are those of one of them. Only the defect's own atoms, those with the most spin and the most strongly coupled are given, and none that lies nearly as close to the defect's image in the next cell. The values are for one frozen structure, whose spin can be gathered on fewer atoms than ESR finds. A real centre that hops or tunnels between like distortions shows their average, and one on another of the host's sites may differ.", "approximate_point_group": "C1", "shells": [{"nucleus": "¹³⁹La", "count": 1, "role": "the defect's own", "place_Å": "-0.04 1.16 0.29", "from_the_nearest_atom_with_the_most_spin_Å": 4.84, "neighbours": "7 O at 2.24 to 2.46 Å and 1 F at 2.39 Å", "spin_on_each_atom": {"HSE06": 0.004, "DD-PBE0": 0.004, "r²SCAN": 0.005, "PBEsol": 0.007}, "spin_in_its_sphere_in_HSE06": {"p": 0.003}, "isotropic_a_MHz": {"HSE06": 11.4, "DD-PBE0": 11.7, "r²SCAN": 16.1, "PBEsol": 4.04}, "axial_b_MHz": {"HSE06": 7.71, "DD-PBE0": 7.19, "r²SCAN": 12.2, "PBEsol": 15.6}, "principal_values_in_HSE06_MHz": [26.9, 3.78, 3.69], "axis_of_b_in_HSE06": "0.99 0.02 -0.15"}, {"nucleus": "¹⁹F", "count": 1, "role": "the defect's own", "place_Å": "0.04 -1.16 -0.29", "from_the_nearest_atom_with_the_most_spin_Å": 5.41, "neighbours": "1 Si at 1.65 Å, 1 La at 2.39 Å and 1 Hf at 2.47 Å", "spin_on_each_atom": {"HSE06": 0.0, "DD-PBE0": 0.0, "r²SCAN": 0.0, "PBEsol": 0.0}, "isotropic_a_MHz": {"HSE06": -0.12, "DD-PBE0": 0.06, "r²SCAN": -0.3, "PBEsol": -0.24}, "core's_part_of_a_in_HSE06_MHz": 0.01, "axial_b_MHz": {"HSE06": 0.43, "DD-PBE0": 0.43, "r²SCAN": 0.41, "PBEsol": 0.38}, "principal_values_in_HSE06_MHz": [0.75, -0.61, -0.47], "axis_of_b_in_HSE06": "0.84 -0.47 -0.27"}, {"nucleus": "¹⁷O", "count": 1, "role": "the one with the most spin in HSE06", "place_Å": "-4.81 0.83 1.06", "neighbours": "1 Si at 1.65 Å and 1 Hf at 2.09 Å", "spin_on_each_atom": {"HSE06": 0.554, "DD-PBE0": 0.565, "r²SCAN": 0.491, "PBEsol": 0.424}, "spin_in_its_sphere_in_HSE06": {"s": 0.011, "p": 0.475}, "isotropic_a_MHz": {"HSE06": -57.3, "DD-PBE0": -58.6, "r²SCAN": -78.7, "PBEsol": -32.0}, "core's_part_of_a_in_HSE06_MHz": 76.7, "axial_b_MHz": {"HSE06": -90.8, "DD-PBE0": -92.6, "r²SCAN": -80.8, "PBEsol": -67.6}, "principal_values_in_HSE06_MHz": [-239, 34.1, 33.0], "axis_of_b_in_HSE06": "-0.59 -0.41 0.70", "quadrupole_coupling_eQVzz/h_MHz": {"HSE06": -9.18, "DD-PBE0": -9.42, "r²SCAN": -7.71, "PBEsol": -6.16}, "η_in_HSE06": 0.8}, {"nucleus": "¹⁷O", "count": 1, "place_Å": "-6.52 -0.09 2.19", "from_the_nearest_atom_with_the_most_spin_Å": 2.25, "neighbours": "1 Si at 1.66 Å and 2 Hf at 2.18 to 2.29 Å", "spin_on_each_atom": {"HSE06": 0.339, "DD-PBE0": 0.338, "r²SCAN": 0.327, "PBEsol": 0.305}, "spin_in_its_sphere_in_HSE06": {"s": 0.009, "p": 0.294}, "isotropic_a_MHz": {"HSE06": -54.2, "DD-PBE0": -55.3, "r²SCAN": -64.2, "PBEsol": -33.8}, "core's_part_of_a_in_HSE06_MHz": 47.9, "axial_b_MHz": {"HSE06": -56.8, "DD-PBE0": -56.7, "r²SCAN": -54.2, "PBEsol": -48.7}, "principal_values_in_HSE06_MHz": [-168, 3.32, 1.92], "axis_of_b_in_HSE06": "0.86 0.31 -0.41", "quadrupole_coupling_eQVzz/h_MHz": {"HSE06": 4.16, "DD-PBE0": 4.16, "r²SCAN": 3.83, "PBEsol": 3.44}, "η_in_HSE06": 0.88}, {"nucleus": "¹⁷O", "count": 1, "place_Å": "-2.45 1.09 0.59", "from_the_nearest_atom_with_the_most_spin_Å": 2.42, "neighbours": "1 Si at 1.60 Å, 1 Hf at 2.12 Å and 1 La at 2.43 Å", "spin_on_each_atom": {"HSE06": 0.082, "DD-PBE0": 0.079, "r²SCAN": 0.099, "PBEsol": 0.103}, "spin_in_its_sphere_in_HSE06": {"s": 0.001, "p": 0.075}, "isotropic_a_MHz": {"HSE06": -5.08, "DD-PBE0": -5.19, "r²SCAN": -10.1, "PBEsol": -2.75}, "core's_part_of_a_in_HSE06_MHz": 12.6, "axial_b_MHz": {"HSE06": -15.0, "DD-PBE0": -14.6, "r²SCAN": -17.6, "PBEsol": -17.2}, "principal_values_in_HSE06_MHz": [-35.1, 10.0, 9.82], "axis_of_b_in_HSE06": "0.99 -0.06 0.12", "quadrupole_coupling_eQVzz/h_MHz": {"HSE06": 3.51, "DD-PBE0": 3.48, "r²SCAN": 3.44, "PBEsol": 3.41}, "η_in_HSE06": 0.59}, {"nucleus": "²⁹Si", "count": 1, "place_Å": "-3.39 1.03 1.88", "from_the_nearest_atom_with_the_most_spin_Å": 1.65, "neighbours": "4 O at 1.60 to 1.65 Å", "spin_on_each_atom": {"HSE06": -0.008, "DD-PBE0": -0.008, "r²SCAN": -0.009, "PBEsol": -0.005}, "spin_in_its_sphere_in_HSE06": {"s": -0.003, "p": -0.007}, "isotropic_a_MHz": {"HSE06": 24.7, "DD-PBE0": 25.1, "r²SCAN": 23.8, "PBEsol": 18.9}, "axial_b_MHz": {"HSE06": -0.92, "DD-PBE0": -0.93, "r²SCAN": -0.69, "PBEsol": -0.69}, "principal_values_in_HSE06_MHz": [26.0, 25.2, 22.8], "axis_of_b_in_HSE06": "0.91 0.10 0.41"}, {"nucleus": "¹⁷⁷Hf", "count": 1, "place_Å": "-6.71 1.11 0.25", "from_the_nearest_atom_with_the_most_spin_Å": 2.09, "neighbours": "8 O at 2.03 to 2.29 Å", "spin_on_each_atom": {"HSE06": -0.013, "DD-PBE0": -0.013, "r²SCAN": -0.011, "PBEsol": -0.008}, "spin_in_its_sphere_in_HSE06": {"p": -0.001, "d": -0.012}, "isotropic_a_MHz": {"HSE06": -17.8, "DD-PBE0": -18.2, "r²SCAN": -15.8, "PBEsol": -12.3}, "axial_b_MHz": {"HSE06": -0.61, "DD-PBE0": -0.62, "r²SCAN": -0.55, "PBEsol": -0.43}, "principal_values_in_HSE06_MHz": [-19.0, -17.7, -16.7], "axis_of_b_in_HSE06": "0.54 -0.38 0.75"}, {"nucleus": "²⁹Si", "count": 1, "place_Å": "-6.57 1.15 3.29", "from_the_nearest_atom_with_the_most_spin_Å": 2.86, "neighbours": "4 O at 1.61 to 1.66 Å", "spin_on_each_atom": {"HSE06": -0.004, "DD-PBE0": -0.004, "r²SCAN": -0.004, "PBEsol": -0.002}, "spin_in_its_sphere_in_HSE06": {"s": -0.001, "p": -0.003}, "isotropic_a_MHz": {"HSE06": 12.8, "DD-PBE0": 12.8, "r²SCAN": 13.4, "PBEsol": 10.9}, "axial_b_MHz": {"HSE06": -0.55, "DD-PBE0": -0.55, "r²SCAN": -0.5, "PBEsol": -0.46}, "principal_values_in_HSE06_MHz": [13.5, 13.1, 11.7], "axis_of_b_in_HSE06": "-0.27 0.42 0.87"}], "agreement_between_methods": {"about": "Each is against HSE06. The overlap is 1 − Σ|s − s′|/Σ(|s| + |s′|) over all atoms, and is 1 where their spins are the same. The counts and the mean are over the shells above that have a principal value of 5 MHz or more in HSE06, and the mean is of the changes' sizes, in the principal value whose axis lies nearest to that of HSE06's largest. DD-PBE0 has nearly HSE06's share of exact exchange in this host, so their agreement is little test.", "DD-PBE0": {"overlap_of_the_atoms'_spins": 0.99, "shells_with_the_same_sign_of_a": "7 of 7", "same_strongest_shell": true, "mean_change_in_the_largest_principal_value_percent": 2}, "r²SCAN": {"overlap_of_the_atoms'_spins": 0.93, "shells_with_the_same_sign_of_a": "7 of 7", "same_strongest_shell": true, "mean_change_in_the_largest_principal_value_percent": 15}, "PBEsol": {"overlap_of_the_atoms'_spins": 0.84, "shells_with_the_same_sign_of_a": "7 of 7", "same_strongest_shell": true, "mean_change_in_the_largest_principal_value_percent": 23}}, "host_crystal": {"space_group": "I4_1/amd", "primitive_cell_Å": ["3.2906 3.2906 2.9854", "-3.2906 -3.2906 2.9854", "3.2906 -3.2906 -2.9854"], "supercell_matrix": [[3, 1, 1], [-1, 0, 2], [-2, -3, -2]], "nearest_image_Å": 13.7}, "run_times": ["a rough start in PBEsol or PBEsol+U, an HSE06 relaxation, and the couplings in HSE06 and then in the three other methods, in VASP (180 atoms): 43,678 s on 16 vCPUs (AMD EPYC)."]}